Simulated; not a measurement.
{"formula": "Ca2GaVO6", "space_group": "P2_1/c", "property": "electric field gradients and quadrupole couplings", "method": {"name": "r²SCAN", "program": "dft", "known_error": "In our tests on 74 crystals, 83 quadrupole couplings of various elements lay typically 10% from the measured ones, and within 25% four times in five, though small ones can be far off."}, "notes": ["The gradients are for atoms at rest. Vzz is the tensor's principal value of largest size. A coupling is the size of eQVzz/h, for the isotope's tabulated quadrupole moment Q (Stone, IAEA, INDC(NDS)-0833, 2021). A site's number counts its element's sites in the structure's order.", "The remaining notes are on the crystal's structure and ground state.", "In our tests on thirteen oxides of pentavalent V, the gap in r²SCAN was from 13% narrower than the measured one to 30% wider, and more often wider."], "values": {"sites": {"Ca": {"Vzz_1e21_V_per_m2": -1.95, "asymmetry": 0.65, "isotope": "43Ca", "quadrupole_coupling_size_MHz": 1.92, "highest_NQR_line_MHz": 0.394}, "Ga": {"Vzz_1e21_V_per_m2": -0.5, "asymmetry": 0.43, "Vzz_axis": "at 18° to its shortest bond (to O)", "isotope": "69Ga", "quadrupole_coupling_size_MHz": 2.08, "highest_NQR_line_MHz": 1.07}, "V": {"Vzz_1e21_V_per_m2": -0.48, "asymmetry": 0.59, "isotope": "51V", "quadrupole_coupling_size_MHz": 0.603, "highest_NQR_line_MHz": 0.125}, "O1": {"Vzz_1e21_V_per_m2": 5.45, "asymmetry": 0.08, "isotope": "17O", "quadrupole_coupling_size_MHz": 3.37, "highest_NQR_line_MHz": 1.01}, "O2": {"Vzz_1e21_V_per_m2": 5.35, "asymmetry": 0.22, "isotope": "17O", "quadrupole_coupling_size_MHz": 3.31, "highest_NQR_line_MHz": 0.983}, "O3": {"Vzz_1e21_V_per_m2": 5.49, "asymmetry": 0.24, "isotope": "17O", "quadrupole_coupling_size_MHz": 3.4, "highest_NQR_line_MHz": 1.01}}}, "structure": {"cell": {"a": 5.296, "b": 5.364, "c": 9.187, "beta": 125.14}, "sites": [["Ca", "4e", 0.2575, 0.0406, 0.7494], ["Ga", "2a", 0, 0, 0], ["V", "2d", 0.5, 0, 0.5], ["O", "4e", 0.1854, 0.0148, 0.2564], ["O", "4e", 0.2547, 0.7058, 0.0365], ["O", "4e", 0.3333, 0.2181, 0.0378]], "relaxed_in": "r²SCAN", "starting_structure": "a calculated one from the Alexandria database"}, "ground_state": {"method": "r²SCAN", "program": "dft", "energy_above_hull_meV_per_atom": 65, "magnetic_order": "none"}, "notes_on_the_results": {"notes": ["By Löwdin's projections, Ga's p orbital along the axis of Vzz holds 0.47 electrons, and the two across it 0.46 each on average. These counts move charge from anions to cations, so they compare only between sites with like neighbours, and to about 0.03 electron. In our tests an imbalance of under 0.2 electron followed the gradient poorly."]}, "run_times": {"this_property": ["r²SCAN single point with electric field gradients (20 atoms, 200 k-points): 9 s on 16 vCPUs (AMD EPYC).", "r²SCAN single point (20 atoms, 200 k-points): 10 s on 16 vCPUs (AMD EPYC).", "Together these used 5.1 vCPU-minutes."]}}